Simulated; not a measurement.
{"material": "monolayer PdSe₂ on PtTe₂", "family": "contacts to monolayer semiconductors", "design": {"channel": "PdSe2", "contact": "PtTe2", "face": null}, "system": "monolayer PdSe₂ on PtTe₂", "channel": "PdSe₂", "contact": "PtTe₂", "contact_structure": "1T", "contact_face": "(0001)", "method": "One unstrained sheet on a slab of the contact, relaxed in r²SCAN+rVV10 by our DFT code, with 0.1 eV of Gaussian smearing, from a structure that the learned potential PET-MAD had chosen and relaxed. The free sheet's HSE06 band edges, with spin–orbit shifts from r²SCAN in VASP, are placed by the electrostatic potential at the sheet's innermost atoms. The values are the cells' weighted mean.", "check_against_measurements": {"summary": "Against published spectra of 18 monolayers on clean conductors (such as those of Bruix et al.), hole barriers were 0.20 eV off (root mean square, and 0.64 at worst), and the change from one channel to another 0.13 eV off, while three monolayer transistors' electron barriers (Xing et al. and Liu et al.) were 0.16 to 0.63 eV under the calculated ones. The change from one contact to another is much less sure: in those spectra it was 0.23 eV off, no better than predicting no change (0.20), and in devices, mostly of thicker flakes that were calculated as one sheet, it was 0.34 eV off against 0.42, a gain that rests on one laboratory's series, with only 5 of 14 large calculated changes measured at half their size or more. One more measured contact gave no result, as its relaxation didn't settle. A later comparison, with one spectrum each of MoSSe, WSSe, PtTe₂, phosphorene, arsenene and PbI₂ (such as that of Sakano et al.), was worse: their hole barriers were 0.38 eV off (0.73 for phosphorene), and a change of channel 0.41 eV, against 0.73 for predicting none. Beyond those, only the dichalcogenides of Mo and W, PtSe₂, InSe and GaSe were compared. The other properties, the metallic compounds and most of the other contacts weren't.", "properties": {"electron barrier": {"bar": "missed, with an error of 0.23 eV in a change of contact in spectra, against 0.20 for predicting no change, though it met the bar in devices and, over all the spectra, for a change of channel", "least_change_taken_as_resolved": "0.45 eV"}, "hole barrier": {"bar": "missed, with an error of 0.23 eV in a change of contact in spectra, against 0.20 for predicting no change, though it met the bar in devices and, over all the spectra, for a change of channel", "least_change_taken_as_resolved": "0.45 eV"}}, "failed": {"a barrier's change between two contacts, against spectra": "an error in a change of 0.23 eV, against a bar of 0.40 and 0.20 for predicting no change, though it beat that against devices"}}, "limits": "This is an ideal, clean and static contact to an undoped sheet, unlike a metal that is evaporated straight onto one. The free sheet's edges are moved rigidly, which leaves out the contact's screening of the gap and the mixing of their states. Barriers read from transistors can be far lower. Only pure Fe, Co and Ni have spin, and no charge density wave is looked for, though a contact's free top layer can relax into one. The sheet can shift one thin slab's work function by up to about 0.3 eV.", "definitions": "The electron barrier is the sheet's conduction edge less the Fermi level, and the hole barrier the Fermi level less its valence edge. The spacing is between the two facing planes of atoms. The work of separation parts the two without letting either relax.", "free_sheet": {"structure": "pentagonal", "lattice_A": [5.642, 5.847], "ionisation_energy_eV": 5.971, "electron_affinity_eV": 3.726}, "values": {"electron_barrier_eV": 0.764, "hole_barrier_eV": 1.481, "work_function_of_slab_underside_eV": 4.399, "vacuum_level_change_on_adding_sheet_eV": 0.136, "rigid_work_of_separation_J_per_m2": 0.302, "spacing_between_outer_planes_A": 3.159}, "cells": [{"contact_thickness": "2 layers", "contact_strains": [0.0243, -0.0244], "area_A2": 197.9, "weight": 1, "values": {"electron_barrier_eV": 0.764, "hole_barrier_eV": 1.481, "work_function_of_slab_underside_eV": 4.399, "vacuum_level_change_on_adding_sheet_eV": 0.136, "rigid_work_of_separation_J_per_m2": 0.302, "spacing_between_outer_planes_A": 3.159}, "largest_force_eV_per_A": 0.021, "structure_from_learned_potential": {"cell_A": [[5.642, 5.847, 0.0], [-16.925, 17.54, 0.0], [0.0, 0.0, 27.124]], "symbols": ["Se", "Se", "Pd", "Pd", "Se", "Se", "Se", "Se", "Pd", "Pd", "Se", "Se", "Se", "Se", "Pd", "Pd", "Se", "Se", "Se", "Se", "Pd", "Pd", "Se", "Se", "Se", "Se", "Pd", "Pd", "Se", "Se", "Se", "Se", "Pd", "Pd", "Se", "Se", "Te", "Te", "Te", "Te", "Te", "Te", "Te", "Te", "Te", "Te", "Te", "Te", "Te", "Te", "Pt", "Pt", "Pt", "Pt", "Pt", "Pt", "Pt", "Pt", "Pt", "Pt", "Pt", "Pt", "Pt", "Pt", "Te", "Te", "Te", "Te", "Te", "Te", "Te", "Te", "Te", "Te", "Te", "Te", "Te", "Te", "Te", "Te", "Te", "Te", "Te", "Te", "Te", "Te", "Te", "Te", "Te", "Te", "Te", "Te", "Pt", "Pt", "Pt", "Pt", "Pt", "Pt", "Pt", "Pt", "Pt", "Pt", "Pt", "Pt", "Pt", "Pt", "Te", "Te", "Te", "Te", "Te", "Te", "Te", "Te", "Te", "Te", "Te", "Te", "Te", "Te"], "positions_A": [[-15.336, 26.289, 20.124], [-13.771, 29.247, 20.024], [-13.133, 27.0, 19.3], [-10.272, 29.898, 19.297], [-12.482, 30.545, 18.514], [-10.904, 27.672, 18.528], [-15.375, 32.165, 19.775], [-13.711, 35.07, 19.809], [-13.12, 32.819, 19.095], [-10.298, 35.749, 19.074], [-12.516, 36.414, 18.246], [-10.836, 33.438, 18.486], [-9.726, 20.454, 19.845], [-8.069, 23.365, 19.807], [-7.511, 21.122, 19.036], [-4.688, 24.057, 19.069], [-6.886, 24.766, 18.295], [-5.268, 21.784, 18.328], [-9.654, 26.269, 19.973], [-8.04, 29.195, 20.007], [-7.48, 26.996, 19.101], [-4.656, 29.925, 19.115], [-6.912, 30.63, 18.487], [-5.271, 27.697, 18.325], [-4.011, 14.577, 19.907], [-2.453, 17.492, 19.905], [-1.849, 15.292, 19.01], [0.982, 18.229, 19.074], [-1.264, 18.968, 18.485], [0.361, 16.013, 18.252], [-4.142, 20.469, 19.965], [-2.526, 23.407, 20.026], [-1.902, 21.167, 19.285], [0.956, 24.066, 19.198], [-1.292, 24.68, 18.431], [0.311, 21.838, 18.532], [-11.447, 13.059, 15.355], [-12.722, 16.796, 15.412], [-6.263, 8.454, 15.197], [-7.467, 12.156, 15.255], [-8.641, 15.965, 15.398], [-9.892, 19.725, 15.436], [0.151, 0.13, 15.386], [-1.077, 3.903, 15.347], [-2.285, 7.671, 15.27], [-3.428, 11.379, 15.25], [-4.611, 15.095, 15.269], [2.966, 3.055, 15.416], [1.764, 6.819, 15.387], [0.544, 10.613, 15.244], [-9.231, 13.742, 13.953], [-10.452, 17.483, 14.046], [-4.016, 9.149, 13.835], [-5.222, 12.877, 13.877], [-6.41, 16.655, 13.978], [-13.274, 14.558, 14.027], [-14.493, 18.326, 14.039], [1.217, 4.555, 14.001], [0.01, 8.315, 13.938], [-1.202, 12.068, 13.822], [-8.048, 9.956, 13.832], [-11.673, 21.242, 14.047], [4.033, 7.476, 13.99], [-2.812, 5.399, 13.905], [-11.032, 15.262, 12.642], [-12.226, 18.994, 12.683], [-5.798, 10.655, 12.474], [-6.991, 14.438, 12.577], [-8.215, 18.162, 12.657], [-15.058, 16.068, 12.68], [0.668, 2.295, 12.647], [-0.527, 6.058, 12.585], [-1.742, 9.795, 12.503], [-2.999, 13.556, 12.475], [-9.831, 11.517, 12.558], [3.486, 5.205, 12.653], [2.278, 8.966, 12.586], [-4.566, 6.89, 12.487], [-11.686, 12.946, 9.761], [-12.895, 16.704, 9.761], [-6.448, 8.352, 9.761], [-7.656, 12.111, 9.761], [-8.865, 15.869, 9.761], [-10.074, 19.628, 9.761], [0.0, 0.0, 9.761], [-1.209, 3.758, 9.761], [-2.418, 7.517, 9.761], [-3.627, 11.276, 9.761], [-4.836, 15.034, 9.761], [2.821, 2.923, 9.761], [1.612, 6.682, 9.761], [0.403, 10.44, 9.761], [-9.403, 13.642, 8.389], [-10.612, 17.4, 8.389], [-4.164, 9.048, 8.389], [-5.373, 12.807, 8.389], [-6.582, 16.565, 8.389], [-13.432, 14.477, 8.389], [-14.641, 18.236, 8.389], [1.075, 4.454, 8.389], [-0.134, 8.213, 8.389], [-1.343, 11.972, 8.389], [-8.194, 9.884, 8.389], [-11.82, 21.159, 8.389], [3.895, 7.378, 8.389], [-2.955, 5.29, 8.389], [-11.149, 15.173, 7.0], [-12.358, 18.932, 7.0], [-5.91, 10.58, 7.0], [-7.119, 14.338, 7.0], [-8.328, 18.096, 7.0], [-15.178, 16.008, 7.0], [0.537, 2.227, 7.0], [-0.672, 5.986, 7.0], [-1.88, 9.744, 7.0], [-3.089, 13.503, 7.0], [-9.94, 11.415, 7.0], [3.358, 5.15, 7.0], [2.149, 8.909, 7.0], [-4.701, 6.821, 7.0]]}, "structure_after_dft": {"cell_A": [[5.642, 5.847, 0.0], [-16.925, 17.54, 0.0], [0.0, 0.0, 27.124]], "symbols": ["Se", "Se", "Pd", "Pd", "Se", "Se", "Se", "Se", "Pd", "Pd", "Se", "Se", "Se", "Se", "Pd", "Pd", "Se", "Se", "Se", "Se", "Pd", "Pd", "Se", "Se", "Se", "Se", "Pd", "Pd", "Se", "Se", "Se", "Se", "Pd", "Pd", "Se", "Se", "Te", "Te", "Te", "Te", "Te", "Te", "Te", "Te", "Te", "Te", "Te", "Te", "Te", "Te", "Pt", "Pt", "Pt", "Pt", "Pt", "Pt", "Pt", "Pt", "Pt", "Pt", "Pt", "Pt", "Pt", "Pt", "Te", "Te", "Te", "Te", "Te", "Te", "Te", "Te", "Te", "Te", "Te", "Te", "Te", "Te", "Te", "Te", "Te", "Te", "Te", "Te", "Te", "Te", "Te", "Te", "Te", "Te", "Te", "Te", "Pt", "Pt", "Pt", "Pt", "Pt", "Pt", "Pt", "Pt", "Pt", "Pt", "Pt", "Pt", "Pt", "Pt", "Te", "Te", "Te", "Te", "Te", "Te", "Te", "Te", "Te", "Te", "Te", "Te", "Te", "Te"], "positions_A": [[-15.314, 26.272, 20.061], [-13.779, 29.231, 19.952], [-13.125, 26.997, 19.229], [-10.261, 29.897, 19.244], [-12.47, 30.555, 18.459], [-10.894, 27.685, 18.467], [-15.367, 32.15, 19.726], [-13.726, 35.056, 19.762], [-13.12, 32.817, 19.053], [-10.298, 35.748, 19.012], [-12.519, 36.424, 18.191], [-10.842, 33.444, 18.426], [-9.71, 20.444, 19.778], [-8.063, 23.364, 19.739], [-7.508, 21.129, 18.972], [-4.678, 24.06, 18.991], [-6.877, 24.777, 18.21], [-5.262, 21.799, 18.263], [-9.634, 26.262, 19.909], [-8.034, 29.181, 19.941], [-7.47, 26.996, 19.031], [-4.645, 29.929, 19.056], [-6.898, 30.639, 18.423], [-5.261, 27.71, 18.256], [-4.009, 14.576, 19.842], [-2.459, 17.483, 19.857], [-1.848, 15.291, 18.961], [0.978, 18.23, 19.03], [-1.263, 18.979, 18.436], [0.359, 16.027, 18.21], [-4.126, 20.467, 19.911], [-2.541, 23.396, 19.967], [-1.893, 21.172, 19.239], [0.962, 24.075, 19.154], [-1.282, 24.697, 18.378], [0.309, 21.86, 18.47], [-11.453, 13.026, 15.195], [-12.727, 16.759, 15.28], [-6.273, 8.431, 15.074], [-7.484, 12.134, 15.114], [-8.641, 15.929, 15.237], [-9.89, 19.689, 15.301], [0.152, 0.112, 15.245], [-1.079, 3.87, 15.208], [-2.294, 7.64, 15.136], [-3.445, 11.357, 15.116], [-4.632, 15.066, 15.124], [2.972, 3.042, 15.28], [1.759, 6.791, 15.241], [0.535, 10.574, 15.114], [-9.236, 13.713, 13.791], [-10.457, 17.458, 13.897], [-4.022, 9.124, 13.71], [-5.233, 12.853, 13.731], [-6.419, 16.628, 13.812], [-13.277, 14.536, 13.876], [-14.487, 18.31, 13.901], [1.214, 4.533, 13.856], [0.003, 8.287, 13.794], [-1.209, 12.044, 13.7], [-8.056, 9.933, 13.704], [-11.667, 21.225, 13.902], [4.03, 7.454, 13.842], [-2.818, 5.371, 13.772], [-11.027, 15.239, 12.511], [-12.222, 18.976, 12.566], [-5.798, 10.624, 12.366], [-6.992, 14.402, 12.438], [-8.213, 18.146, 12.525], [-15.048, 16.056, 12.559], [0.675, 2.274, 12.53], [-0.534, 6.03, 12.468], [-1.751, 9.78, 12.4], [-2.991, 13.538, 12.367], [-9.826, 11.48, 12.428], [3.491, 5.187, 12.534], [2.276, 8.949, 12.465], [-4.573, 6.868, 12.388], [-11.686, 12.946, 9.929], [-12.895, 16.704, 9.929], [-6.448, 8.352, 9.929], [-7.656, 12.111, 9.929], [-8.865, 15.869, 9.929], [-10.074, 19.628, 9.929], [0.0, 0.0, 9.929], [-1.209, 3.758, 9.929], [-2.418, 7.517, 9.929], [-3.627, 11.276, 9.929], [-4.836, 15.034, 9.929], [2.821, 2.923, 9.929], [1.612, 6.682, 9.929], [0.403, 10.44, 9.929], [-9.403, 13.642, 8.587], [-10.612, 17.4, 8.587], [-4.164, 9.048, 8.587], [-5.373, 12.807, 8.587], [-6.582, 16.565, 8.587], [-13.432, 14.477, 8.587], [-14.641, 18.236, 8.587], [1.075, 4.454, 8.587], [-0.134, 8.213, 8.587], [-1.343, 11.972, 8.587], [-8.194, 9.884, 8.587], [-11.82, 21.159, 8.587], [3.895, 7.378, 8.587], [-2.955, 5.29, 8.587], [-11.149, 15.173, 7.2], [-12.358, 18.932, 7.2], [-5.91, 10.58, 7.2], [-7.119, 14.338, 7.2], [-8.328, 18.096, 7.2], [-15.178, 16.008, 7.2], [0.537, 2.227, 7.2], [-0.672, 5.986, 7.2], [-1.88, 9.744, 7.2], [-3.089, 13.503, 7.2], [-9.94, 11.415, 7.2], [3.358, 5.15, 7.2], [2.149, 8.909, 7.2], [-4.701, 6.821, 7.2]]}}], "notes_on_the_results": {"notes": ["the contact's top layer has distorted, by up to 0.12 Å, as in a charge density wave that fits this cell or by the sheet's pull, while the slab's bottom was held flat, so the barriers and the step in the vacuum level include any change that this makes in the contact"]}, "run_times": ["starting structure from the learned potential PET-MAD (120 atoms): 52 s on 16 vCPUs (AMD EPYC).", "r²SCAN+rVV10 relaxation in our DFT code (120 atoms): 1,821 s on 60 vCPUs (Intel Xeon).", "r²SCAN+rVV10 single point in our DFT code (120 atoms): 307 s on 60 vCPUs (AMD EPYC).", "r²SCAN+rVV10 single points on the whole and its two parts in our DFT code (120 atoms): 300 s on 60 vCPUs (AMD EPYC)."]}